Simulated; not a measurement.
{"formula": "TlSnVBr6", "space_group": "P312", "property": "band gap", "method": {"name": "HSE06, without phonons or spin–orbit coupling, but for the values that name the coupling", "program": "dft", "known_error": "In our tests on 44 magnetic insulators of 3d metals, HSE06 missed the measured gap, mostly an edge of absorption, by 0.7 eV on average, and was usually too wide."}, "notes": ["Whether the gap is direct is judged in the zone of the magnetic cell, which is twice as large as the crystal's primitive cell and folds its bands.", "HSE06 can hold up moments and open a false gap in a compound that is really a metal, as many with one d electron or a mixed valence are.", "That is with the moments along c, and is only an estimate, since a magnet's band edges may be other states in the two methods.", "The remaining notes are on the crystal's structure and ground state.", "r²SCAN+U+rVV10 can choose the wrong magnetic order, or give one to a crystal that really has none."], "structure": {"cell": {"a": 7.047, "c": 6.931}, "sites": [["Tl", "1a", 0, 0, 0], ["Sn", "1d", "1/3", "2/3", 0.5], ["V", "1f", "2/3", "1/3", 0.5], ["Br", "6l", 0.3789, 0.022, 0.7211]], "relaxed_in": "r²SCAN+U+rVV10 (U = 1 eV on V)", "starting_structure": "a calculated one from the Alexandria database"}, "values": {"band_gap_eV": 0.91, "gap_type": "indirect", "least_direct_gap_eV": 1.01, "band_gap_with_spin_orbit_eV": 0.86, "sizes_of_the_largest_moments_within_atomic_spheres_μB": {"V": 2.44, "Sn": 0.18}}, "ground_state": {"method": "r²SCAN+U+rVV10", "program": "dft", "energy_above_hull_meV_per_atom": 66, "band_gap_eV": 0.54, "band_gap_with_spin_orbit_eV": 0.49, "magnetic_order": "antiferromagnetic"}, "notes_on_the_results": {"notes": ["The gap with spin–orbit coupling is HSE06's, less the 0.05 eV that the coupling takes from the gap in r²SCAN+U+rVV10 on this structure.", "The coupling changes the ground state's gap by at most a third, and on average narrows its direct gaps by under a third of the least one, so the bands are taken not to be inverted by it."]}, "run_times": {"this_property": ["HSE06 single point with band energies (18 atoms, 18 k-points, bands at 4 k-points, spin-polarised): 2.7 min on 16 vCPUs (Intel Xeon).", "HSE06 single point with band energies (18 atoms, 18 k-points, bands at 4 k-points, spin-polarised): 97 s on 32 vCPUs (Intel Xeon).", "PBEsol+U single point, 2 runs (18 atoms, 2×2×2 k-mesh, spin-polarised): 12 to 14 s each on 4 vCPUs (Intel Xeon).", "PBEsol+U search for the lowest filling of the orbitals (18 atoms, 2×2×2 k-mesh, spin-polarised, light settings): 10 s on 4 vCPUs (Intel Xeon).", "Together these used 97 vCPU-minutes."]}}